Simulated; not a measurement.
{"formula": "Ba6GaBr5", "space_group": "C2/m", "property": "orbital make-up of the electronic states", "method": {"name": "r²SCAN+rVV10, with Löwdin's projections of the states", "program": "our DFT code", "known_error": "In our tests on 61 crystals, our DFT code and VASP agreed within 0.05 eV on a centre and 1 point on a share nine times in ten, but another choice of orbitals often changes a share by 10 to 60% of itself, and typically moves a centre by 0.1 eV, or by 0.3 for an early metal's d and 0.7 for a metal's p."}, "notes": ["Our DFT code projects the states on free atoms' orbitals, made orthogonal by Löwdin's method, and our own script averages over energy, so counts and shares are approximate.", "A shell's centre is the mean energy of the middle 80% of its filled states, over all its element's atoms, and its marks are the means around their 10% and 90% points. Its count includes its share of the bonds, so a formally empty shell has one too.", "Energies are from the Fermi level, and states are counted down to −17 eV. A shell may have gaps between its marks, so its centre is a mean and needn't be a level. Weight in a distant band can pull a mark far out, and the centre too.", "Densities of states are of both spins, and are converged to about 5%, except beside narrow peaks and in dips. Those at the Fermi level are averaged over about 0.1 eV, so beside a steep edge they take in its tail.", "The rest of the states lies in shells that aren't named, such as most elements' outer s, or in no orbital, as between the atoms. Most metals' empty p shells aren't projected on, so their neighbours' counts and shares take in part of that weight.", "The empty d shell of Ba is projected on for the shares, and not for the counts.", "The d shell of Ba is wide enough to take in part of the neighbours' states, so its weight at the Fermi level can be too high.", "These states are calculated without spin–orbit coupling, which would split Ba 5p and Br 4p."], "values": {"filled_shells": {"Ba 5p": {"electrons_per_atom": 5.9, "centre_eV": -14.9, "lower_mark_eV": -15.1, "upper_mark_eV": -14.7}, "Ga 4s": {"electrons_per_atom": 1.6, "centre_eV": -5.13, "lower_mark_eV": -6.2, "upper_mark_eV": -5.1}, "Ga 4p": {"electrons_per_atom": 3.9, "centre_eV": -0.66, "lower_mark_eV": -3.0, "upper_mark_eV": -0.5}, "Br 4p": {"electrons_per_atom": 5.7, "centre_eV": -6.16, "lower_mark_eV": -6.6, "upper_mark_eV": -5.9}}, "states_at_the_fermi_level_per_eV_per_atom": 0.4, "mean_states_per_eV_per_atom_in_ranges_from_the_fermi_level": {"−1.5 to 0 eV": 0.44, "−0.3 to 0 eV": 0.34, "0 to 0.3 eV": 0.51, "0 to 1.5 eV": 0.75}, "shares_at_the_fermi_level_percent": {"Ba 5d": 78, "Ga 4p": 6, "Br 4p": 3, "the rest": 13}, "states_at_the_fermi_level_per_eV_per_atom_of_its_element": {"Ba 5d": 0.62, "Ga 4s": 0.016, "Ga 4p": 0.29, "Br 4p": 0.031}}, "structure": {"cell": {"a": 8.219, "b": 14.123, "c": 8.149, "beta": 109.21}, "sites": [["Ba", "4i", 0.2392, 0, 0.7554], ["Ba", "8j", 0.2406, 0.1609, 0.2405], ["Ga", "2a", 0, 0, 0], ["Br", "2d", 0, 0.5, 0.5], ["Br", "4g", 0, 0.3349, 0], ["Br", "4h", 0, 0.1707, 0.5]], "relaxed_in": "r²SCAN+rVV10", "starting_structure": "a calculated one from the Alexandria database"}, "ground_state": {"method": "r²SCAN+rVV10", "program": "our DFT code", "energy_above_hull_meV_per_atom": 6, "magnetic_order": "none"}, "notes_on_the_results": {"notes": ["Within 1.5 eV of the Fermi level the density of states, per eV and atom and averaged over about 0.1 eV, is highest (1.56) at −0.65 eV. It stays above half of that from −0.83 to −0.48 eV. Unaveraged, it is under 0.002, as in a gap or a very light band, from about −5.04 to −0.89 eV."]}, "run_times": {"this_property": ["Our DFT code, r²SCAN+rVV10 single point with density of states, 2 runs (12 atoms, 5×5×5 k-mesh, 900-point k-mesh for the density of states): 2.0 to 2.3 min each on 16 vCPUs (Intel Xeon).", "Of these, the runs added for the analysis of the shells (methods run: r²SCAN+rVV10) used 37 vCPU-minutes.", "Of these, the runs added for the analysis of the Fermi level (methods run: r²SCAN+rVV10) used 32 vCPU-minutes.", "A calculation may also rest on runs that weren't added for it."]}}